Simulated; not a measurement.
{"formula": "BaTe2F10", "space_group": "C2/c", "property": "point defect", "of": {"defect": "La on Ba's site"}, "method": {"name": "r²SCAN+rVV10 supercell at one k-point, searched from several starting structures in PBEsol, relaxed in VASP, given its energies by single points in our DFT code, corrected for its size, and set against HSE06's band edges", "program": "VASP 6.6.1 for the supercells' structures, with our DFT code for their energies, our DFT code for the band edges and the permittivity, and pydefect 0.10.1 for the correction", "known_error": "Twenty donors' levels were 0.15 eV from measured ones on average, but the seven deeper than 0.1 eV were 0.4 off and the worst 1.4; formation energies were 0.5 eV off for Schottky and Frenkel pairs, nearly all in halides, and a like calculation of neutral oxygen vacancies was 0.8 eV off. All those tests but the oxygen vacancies' had VASP's energies for the supercells, and not our DFT code's. The cells weren't relaxed again in our DFT code, which would usually change the energies only slightly. A capture's relaxation and emission peak are more sensitive to that."}, "notes": ["Charges from +1 to −1 were calculated, in a supercell of 78 atoms whose images lie 10.0 Å apart. There, at one mean-value k-point, away from Γ, VASP relaxed twelve defect structures with PBEsol, and then, with r²SCAN+rVV10, the best at each charge that the defect held. A relaxation stops, often at its first step in the second functional, once it is predicted to gain under 4 meV more in the first or 8 meV in the second, and that gain is counted. One that runs out of steps may have up to 50 meV left. The size correction (after Kumagai and Oba) uses a static permittivity of 6.4 to 10.0 by axis.", "Where La has a partly filled d or f shell, its levels are less sure, since r²SCAN misplaces such a shell.", "This La has its usual valence at a charge of +1, so at −1 the last electrons may be trapped on the host's atoms beside it. Only the nearest neighbours are listed, so longer bonds may be left out. HSE06 often makes so wide a gap too narrow, by a few tenths of an eV or, in the widest, by over 2 eV, so levels may lie further from one edge or both than is given, and one just inside the true gap may be missed. The edges' error also passes into the formation energies of charged states, and of those with a shallow or localised carrier.", "The remaining notes are on the crystal's structure and ground state.", "The gap of a halide in r²SCAN+rVV10 is typically 25 to 35% too narrow, by our tests."], "values": {"host_band_gap_eV": 6.56, "stable_charges": [1, -1], "transition_levels": [{"charges": "+1/-1", "above_valence_band_eV": 4.42, "below_conduction_band_eV": 2.13}], "formation_energy_with_fermi_level_at_valence_band_top_eV": {"+1": -2.3, "0": 2.27, "-1": 6.55}, "formation_energy_with_fermi_level_in_mid_gap_eV": 0.98, "growth_for_these_energies": {"favours_the_defect": "most", "chemical_potentials_from_elements_at_0_K_eV": {"La": -9.72, "Ba": -7.99}, "in_equilibrium_with": ["elemental Te", "solid TeF₄ from the Materials Project", "solid LaF₃ from the Materials Project"]}, "capture_of_a_carrier": {"charge_before": -1, "captures": "hole", "zero_phonon_line_eV": 4.28, "relaxation_energy_eV": 1.38, "mean_phonon_energy_meV": 41, "huang_rhys_factor": null, "classical_barrier_to_nonradiative_capture_eV": null, "emission_peak_if_radiative_eV": 2.9, "emission_width_at_300_K_eV": 0.69}}, "structure": {"cell": {"a": 17.112, "b": 4.816, "c": 9.992, "beta": 111.54}, "sites": [["Ba", "4e", 0, 0.04, 0.25], ["Te", "8f", 0.1606, 0.452, 0.5642], ["F", "8f", 0.061, 0.2538, 0.555], ["F", "8f", 0.0737, 0.4389, 0.8695], ["F", "8f", 0.1094, 0.2747, 0.1522], ["F", "8f", 0.1676, 0.0968, 0.4625], ["F", "8f", 0.2024, 0.2612, 0.7485]], "relaxed_in": "r²SCAN+rVV10", "starting_structure": "a calculated one from the Materials Project"}, "ground_state": {"method": "r²SCAN+rVV10", "program": "our DFT code", "energy_above_hull_meV_per_atom": 0, "magnetic_order": "none"}, "notes_on_the_results": {"notes": ["Aligned by the mean electrostatic potential, HSE06's valence-band top lies 0.64 eV below r²SCAN+rVV10's, and its conduction-band bottom 0.41 eV above r²SCAN+rVV10's, whose gap is 5.51 eV with the supercell's settings. These values leave out spin–orbit coupling, which narrows the ground state's gap by 0.10 eV. Unless it is said below, a deep level stays put while those edges move, so its depth changes by that edge's shift.", "The formation energies and levels are from single points in our DFT code with r²SCAN+rVV10, at the same k-point, on the structures that VASP relaxed: the perfect cell's and the defect's at charges of +1, 0 and −1. The elements' energies are our DFT code's too, as the chemical potentials are. The structures, the spins, the orbitals that decide which states count and the relaxation that follows a capture are VASP's. So are r²SCAN's own gap and band edges above, and the energy by which the perfect crystal traps a carrier, which therefore compares only roughly with the energies here.", "The level (+1/−1) takes more than one electron at once (negative U), and there the charge 0 lies 0.14 eV higher.", "At a charge of +1, it has 12 F at 2.39 to 2.95 Å, where Ba had 12 F at 2.66 to 3.02 Å. At a charge of −1, it has 9 F at 2.15 to 2.99 Å, where Ba had 12 F at 2.66 to 3.02 Å (of which 3 F are now 3.15 to 3.32 Å away), and lies 0.3 Å off the site, and one F atom has moved 1.2 Å off its site.", "At a charge of −1 the defect can capture a hole from the valence-band top, which frees 4.28 eV. The atoms then move, by 7.6 amu^½ Å in mass-weighted distance, and give 1.38 eV to phonons, so the emission peaks at 2.90 eV. Of that relaxation, 0.37 eV is the correction for the cell's size, mostly for the ions' polarisation beyond it. The motion and its forces are only those within the cell. By the forces that set off that motion, the phonons' mean energy is 41 meV. That makes the band 0.56 eV wide at half its height in the cold, and 0.69 eV at 300 K. The classical barrier to capture and the Huang–Rhys factor are too sensitive to the small forces that were left on the initial structure to be given. Any error in HSE06's gap passes into these energies. This capture is at the level (0/−1), 4.28 eV above the valence-band top and 2.28 eV below the conduction-band bottom. That isn't among the levels above, since the state at a charge of 0 misses being stable by 0.14 eV where it comes nearest. In that state, with one unpaired electron and 68% of the atoms' spin on one Te, it has 10 F at 2.24 to 3.01 Å, where Ba had 12 F at 2.66 to 3.02 Å (of which 2 F are now 3.15 to 3.25 Å away), and lies 0.3 Å off the site, and one F atom has moved 0.8 Å towards the defect's site. Stiff modes rule the phonons' mean energy, so a Huang–Rhys factor made from it would be a lower bound. The hole is taken from its band's edge, though by this method it first traps itself in this crystal, by 1.22 eV, which would lower the zero-phonon line by as much. In our tests in GaN, this method's emission peaks were 0.15 to 0.9 eV too low.", "F₂ is taken as no richer than at 1000 K and 1 bar, and all else is at 0 K. With the Fermi level less than 2.30 eV above the valence-band top, or less than 0.01 eV below the conduction-band bottom, its energy is below zero, so it would form until it had pushed the Fermi level back."]}, "run_times": {"this_property": ["Our DFT code, r²SCAN single point (26 atoms, 30 k-points): 13 s on 4 vCPUs (AMD EPYC).", "Our DFT code, r²SCAN single point (26 atoms, 108 k-points): 18 s on 16 vCPUs (AMD EPYC).", "Our DFT code, r²SCAN single point with band energies, 3 runs (26 atoms, 30 k-points): from 12 s (bands at 33 k-points) to 14 s (bands at 67 k-points) on 16 vCPUs (AMD EPYC), summing to 39 s.", "Our DFT code, HSE06 single point with band energies (26 atoms, 16 k-points, bands at 4 k-points): 2.2 min on 16 vCPUs (AMD EPYC).", "Our DFT code, r²SCAN single point with band energies (26 atoms, 60 k-points, bands at 4 k-points): 23 s on 4 vCPUs (Intel Xeon 6975P-C).", "Our DFT code, r²SCAN DFPT Γ-point phonons, permittivity and Born charges with their ground state (26 atoms, 30 k-points, further k-points of its own for the field's response): 77 s on 16 vCPUs (AMD EPYC).", "pydefect, finite-size charge corrections, 12 runs: 2 s each on 4 vCPUs (Intel Xeon), summing to 24 s.", "Our DFT code, r²SCAN+rVV10 single point, 4 runs (78 atoms, 1 k-point): from 21 s to 68 s (both of those: charged cell) on 4 vCPUs (Intel Xeon), summing to 2.8 min.", "Our DFT code, r²SCAN+rVV10 single point with band energies (26 atoms, 60 k-points, bands at 4 k-points): 56 s on 4 vCPUs (Intel Xeon).", "Its runs, timed or not, include those on the perfect crystal, and any on an element, but not those behind its hull of competing phases."]}}